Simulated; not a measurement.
{"material": "Fm-3m HfN(100) on I4/mcm Fe₂B(001)", "family": "joints between two conductors", "design": {"substrate": "Fe2B", "film": "HfN", "fit": 1}, "method": "One abrupt interface between two stoichiometric slabs in vacuum, at 0 K, with the film strained to the substrate. Each crystal was relaxed beforehand in r²SCAN+rVV10 in VASP. The learned potential PET-MAD ranked its faces and endings, and with D3 chose the arrangement, and but for a ferromagnet set the film's thinning and inner displacements and each slab's far face, which DFT holds as they are. r²SCAN+rVV10 in our DFT code (PAW, 480 eV, dipole correction) relaxed up to 6 Å on each side of the interface, and the same atoms of each slab alone, for up to three pairs of endings. The values are those of the pair with the highest work of separation less what its two cuts cost in the potential.", "check_against_measurements": {"summary": "The works were compared with published values for 30 pairs. The 6 pairs of solid elements, whose values rest on estimated surface energies, were 0.27 J/m² off (root mean square), but the 24 of a metal on a carbide, nitride or boride, mostly measured as liquid drops and then raised by 28% (the median by which the solid metals' calculated surface energies exceed their liquids' measured surface tensions), were 1.3 J/m² too high on average, and their differences hardly beat predicting none (1.15 against 1.26 J/m²). The work functions of 41 faces, nearly all of elements, were 0.31 eV off, and 0.11 eV too low on average. Works between other compounds, and the distance, are unchecked. About a fifth of the library was added after this comparison: most of its magnets, ordered alloys and semimetals, every crystal of over 24 atoms, and those with Pr, Nd or a noble gas.", "properties": {"work of separation": {"bar": "missed, with an error in a change of 1.18 J/m², against a bar of 0.45 and 1.44 for predicting no change", "least_change_taken_as_resolved": "1.45 J/m²"}, "contact potential": {"bar": "missed, with an error in a change of 0.41 eV, against a bar of 0.30 and 0.82 for predicting no change", "least_change_taken_as_resolved": "0.45 eV"}}}, "known_limit": "Where a line on other endings gives only their values, their warnings weren't printed. Such an ending may have a field, charge in its bands, next to no gap or rearranged atoms, as about half of those in a test of junctions did.", "warnings": ["Nothing tests whether the two crystals would react, or whether this interface could be grown. Other faces, endings or oxygen contents can give very different values."], "substrate": {"formula": "Fe2B", "space_group": "I4/mcm", "lattice_lengths_A": [5.081, 5.081, 4.226], "face": "(001)", "cells_in_the_ending": 1, "outer_planes_before_relaxing": "B₂, Fe₄ at 1.1 Å, B₂ at 2.1 Å", "bare_work_function_eV": 5.45}, "film": {"formula": "HfN", "space_group": "Fm-3m", "lattice_lengths_A": [4.514, 4.514, 4.514], "face": "(100)", "cells_in_the_ending": 1, "outer_planes_before_relaxing": "HfN, HfN at 2.3 Å", "bare_work_function_eV": 2.19}, "fit": "5 cells of HfN(100) on 2 of Fe₂B(001), with [031] along [1-10], in 51.6 Å² and 132 atoms; the film is strained by +0.7% and +0.7% in the plane and +0.0% along its normal", "values": {"work_of_separation_J_per_m2": 3.21, "shortest_distance_across_A": 1.55, "contact_potential_eV": -3.26}, "standard_errors": {}, "definitions": {"work_of_separation_J_per_m2": "The energy to part the interface into two relaxed slabs, with the film still strained.", "shortest_distance_across_A": "The shortest distance between an atom of the substrate and one of the film.", "contact_potential_eV": "The film's work function less the substrate's, on the bare faces that join."}, "search": ["the learned potential PET-MAD, with D3's dispersion, relaxed 32 placings of 3 pairs of endings, and has a work of separation of 3.40 J/m² for this one", "Fe₂B ends, before relaxing and in one cell of its face, in B₂, Fe₄ at 1.1 Å, B₂ at 2.1 Å", "HfN ends, before relaxing and in one cell of its face, in HfN, HfN at 2.3 Å", "the potential has no spin, and was given Cr in place of Fe", "in the search, ferromagnetic Fe₂B kept its bulk's structure throughout"], "other_endings": ["in the same DFT with Fe₂B ending in B, Fe₄ at 1.1 Å, B₂ at 2.1 Å, which ranks 0.43 J/m² behind: contact potential −3.09 eV and work of separation 2.71 J/m²", "in the same DFT with Fe₂B ending in Fe₄, B₂ at 1.1 Å, Fe₄ at 2.1 Å, which ranks 0.45 J/m² behind: contact potential −2.57 eV and work of separation 2.77 J/m²"], "bonding": "shortest distance across 1.55 Å (N–B, the film's atom first); contacts within 1.17 times their covalent radii and 0.7 Å of both atoms' shortest: N–B 1.9 per nm² at 1.55 Å, Hf–B 9.7 per nm² at 2.32–2.46 Å, Hf–Fe 15.5 per nm² at 2.93–3.00 Å", "structure": {"cell_A": [[5.081, 5.081, 0.0], [-5.081, 5.081, 0.0], [0.0, 0.0, 38.4]], "symbols": "Fe Fe Fe Fe B B Fe Fe Fe Fe B B Fe Fe Fe Fe B B Fe Fe Fe Fe B B Fe Fe Fe Fe B B Fe Fe Fe Fe B B Fe Fe Fe Fe B B Fe Fe Fe Fe B B Fe Fe Fe Fe B B Fe Fe Fe Fe B B Fe Fe Fe Fe B B Fe Fe Fe Fe B B Hf N Hf N Hf N Hf N Hf N Hf N Hf N Hf N Hf N Hf N Hf N Hf N Hf N Hf N Hf N Hf N Hf N Hf N Hf N Hf N Hf N Hf N Hf N Hf N Hf N Hf N Hf N Hf N Hf N Hf N", "substrate_atoms": 72, "positions_from_the_learned_potential_A": [[-3.39, 5.93, 6.6], [3.39, 4.23, 6.6], [-0.85, 6.77, 6.6], [0.85, 3.39, 6.6], [0.0, 0.0, 7.66], [-2.54, 7.62, 7.66], [-0.85, 8.47, 8.71], [0.85, 1.69, 8.71], [1.69, 4.23, 8.71], [-1.69, 5.93, 8.71], [2.54, 2.54, 9.77], [0.0, 0.0, 9.77], [-3.39, 5.93, 10.83], [3.39, 4.23, 10.83], [-0.85, 6.77, 10.83], [0.85, 3.39, 10.83], [0.0, 5.08, 11.88], [2.54, 2.54, 11.88], [-0.85, 8.47, 12.94], [0.85, 1.69, 12.94], [1.69, 4.23, 12.94], [-1.69, 5.93, 12.94], [2.54, 2.54, 13.99], [0.0, 5.08, 13.99], [-3.39, 5.93, 15.05], [3.39, 4.23, 15.05], [-0.85, 6.77, 15.05], [0.85, 3.39, 15.05], [-0.0, 5.08, 16.11], [2.54, 2.54, 16.11], [-0.85, 8.47, 17.16], [0.85, 1.69, 17.16], [1.69, 4.23, 17.16], [-1.69, 5.93, 17.16], [-2.54, 7.62, 18.22], [-0.0, 5.08, 18.22], [1.69, 5.93, 6.6], [-1.69, 4.23, 6.6], [-0.85, 1.69, 6.6], [0.85, 8.47, 6.6], [-0.0, 5.08, 7.66], [2.54, 7.62, 7.66], [-0.85, 3.39, 8.71], [0.85, 6.77, 8.71], [-3.39, 4.23, 8.71], [3.39, 5.93, 8.71], [2.54, 7.62, 9.77], [-0.0, 5.08, 9.77], [1.69, 5.93, 10.83], [-1.69, 4.23, 10.83], [-0.85, 1.69, 10.83], [0.85, 8.47, 10.83], [-0.0, 10.16, 11.88], [2.54, 7.62, 11.88], [-0.85, 3.39, 12.94], [0.85, 6.77, 12.94], [-3.39, 4.23, 12.94], [3.39, 5.93, 12.94], [2.54, 7.62, 13.99], [-0.0, 10.16, 13.99], [1.69, 5.93, 15.05], [-1.69, 4.23, 15.05], [-0.85, 1.69, 15.05], [0.85, 8.47, 15.05], [-0.0, 10.16, 16.11], [2.54, 7.62, 16.11], [-0.85, 3.39, 17.16], [0.85, 6.77, 17.16], [-3.39, 4.23, 17.16], [3.39, 5.93, 17.16], [2.54, 7.62, 18.22], [-0.0, 10.16, 18.22], [2.03, 6.09, 31.61], [1.02, 8.12, 31.8], [1.01, 8.12, 29.45], [2.03, 6.09, 29.48], [2.03, 6.09, 27.21], [1.01, 8.12, 27.21], [1.01, 8.12, 24.98], [2.03, 6.08, 24.94], [2.07, 6.09, 22.64], [1.01, 8.12, 22.65], [1.02, 8.12, 19.96], [2.03, 6.04, 20.56], [-0.0, 10.15, 31.61], [-1.02, 2.02, 31.8], [-1.02, 2.02, 29.45], [-0.0, 10.15, 29.48], [-0.0, 10.15, 27.21], [-1.02, 2.02, 27.21], [-1.02, 2.02, 24.98], [-0.0, 10.15, 24.91], [-0.01, 10.15, 22.59], [-1.02, 2.01, 22.65], [-1.03, 2.02, 19.96], [-0.01, 10.15, 20.45], [1.02, 3.04, 31.61], [-0.0, 5.07, 31.8], [-0.0, 5.07, 29.45], [1.01, 3.04, 29.48], [1.01, 3.04, 27.21], [-0.0, 5.07, 27.21], [-0.0, 5.07, 24.97], [1.01, 3.04, 24.94], [1.02, 3.0, 22.64], [-0.0, 5.07, 22.68], [-0.01, 5.06, 20.4], [0.97, 3.03, 20.56], [-1.02, 7.1, 31.61], [3.05, 4.05, 31.8], [3.05, 4.05, 29.45], [-1.02, 7.1, 29.48], [-1.02, 7.1, 27.21], [3.04, 4.06, 27.21], [3.05, 4.05, 24.98], [-1.02, 7.1, 24.94], [-1.03, 7.14, 22.64], [3.05, 4.06, 22.65], [3.04, 4.05, 19.97], [-0.98, 7.11, 20.57], [-2.03, 4.05, 31.61], [-3.05, 6.09, 31.8], [-3.05, 6.09, 29.45], [-2.03, 4.05, 29.48], [-2.04, 4.06, 27.21], [-3.05, 6.09, 27.21], [-3.06, 6.09, 24.98], [-2.03, 4.05, 24.94], [-2.08, 4.04, 22.64], [-3.06, 6.08, 22.65], [-3.05, 6.1, 19.95], [-2.05, 4.09, 20.56]], "relaxed_positions_A": [[-3.39, 5.93, 6.6], [3.39, 4.23, 6.6], [-0.85, 6.77, 6.6], [0.85, 3.39, 6.6], [0.0, 0.0, 7.66], [-2.54, 7.62, 7.66], [-0.85, 8.47, 8.71], [0.85, 1.69, 8.71], [1.69, 4.23, 8.71], [-1.69, 5.93, 8.71], [2.54, 2.54, 9.77], [0.0, 0.0, 9.77], [-3.39, 5.93, 10.83], [3.39, 4.23, 10.83], [-0.85, 6.77, 10.83], [0.85, 3.39, 10.83], [0.0, 5.08, 11.88], [2.54, 2.54, 11.88], [-0.85, 8.47, 12.94], [0.85, 1.69, 12.94], [1.69, 4.23, 12.94], [-1.69, 5.93, 12.94], [2.54, 2.54, 13.97], [-0.0, 5.08, 14.05], [-3.39, 5.95, 15.08], [3.39, 4.21, 15.08], [-0.86, 6.8, 15.08], [0.86, 3.36, 15.08], [-0.0, 5.08, 16.04], [2.54, 2.54, 16.17], [-0.83, 8.57, 17.3], [0.82, 1.59, 17.3], [1.69, 4.22, 17.2], [-1.7, 5.93, 17.2], [-2.54, 7.62, 17.98], [-0.0, 5.08, 17.82], [1.69, 5.93, 6.6], [-1.69, 4.23, 6.6], [-0.85, 1.69, 6.6], [0.85, 8.47, 6.6], [0.0, 5.08, 7.66], [2.54, 7.62, 7.66], [-0.85, 3.39, 8.71], [0.85, 6.77, 8.71], [-3.39, 4.23, 8.71], [3.39, 5.93, 8.71], [2.54, 7.62, 9.77], [0.0, 5.08, 9.77], [1.69, 5.93, 10.83], [-1.69, 4.23, 10.83], [-0.85, 1.69, 10.83], [0.85, 8.47, 10.83], [0.0, 10.16, 11.88], [2.54, 7.62, 11.88], [-0.85, 3.39, 12.94], [0.85, 6.77, 12.94], [-3.39, 4.23, 12.94], [3.39, 5.93, 12.94], [2.54, 7.62, 13.97], [-0.0, 10.16, 14.02], [1.72, 5.94, 15.08], [-1.72, 4.22, 15.08], [-0.87, 1.69, 15.08], [0.87, 8.47, 15.08], [-0.0, 10.16, 16.0], [2.54, 7.62, 16.17], [-0.86, 3.38, 17.2], [0.85, 6.78, 17.2], [-3.49, 4.26, 17.3], [3.49, 5.9, 17.3], [2.54, 7.62, 17.98], [-0.0, 10.16, 18.68], [2.03, 6.09, 31.42], [1.02, 8.12, 31.61], [1.01, 8.12, 29.26], [2.03, 6.09, 29.29], [2.03, 6.09, 27.02], [1.01, 8.12, 27.02], [1.01, 8.13, 24.74], [2.03, 6.09, 24.78], [2.05, 6.09, 22.47], [1.01, 8.12, 22.41], [1.05, 8.07, 19.89], [2.02, 6.05, 20.37], [-0.0, 10.15, 31.42], [-1.02, 2.02, 31.61], [-1.02, 2.02, 29.26], [-0.0, 10.15, 29.29], [-0.0, 10.15, 27.02], [-1.02, 2.02, 27.02], [-1.02, 2.02, 24.74], [-0.0, 10.15, 24.74], [-0.0, 10.15, 22.42], [-1.02, 2.02, 22.41], [-1.06, 2.07, 19.89], [-0.0, 10.15, 20.23], [1.02, 3.04, 31.42], [0.0, 5.07, 31.61], [-0.0, 5.07, 29.26], [1.02, 3.04, 29.29], [1.01, 3.04, 27.02], [-0.0, 5.07, 27.02], [-0.0, 5.07, 24.74], [1.01, 3.04, 24.78], [1.01, 3.02, 22.47], [-0.0, 5.07, 22.46], [-0.0, 5.07, 20.15], [0.97, 3.05, 20.37], [-1.02, 7.1, 31.42], [3.05, 4.05, 31.61], [3.05, 4.06, 29.26], [-1.02, 7.1, 29.29], [-1.02, 7.1, 27.02], [3.05, 4.06, 27.02], [3.05, 4.06, 24.74], [-1.02, 7.11, 24.78], [-1.02, 7.12, 22.47], [3.05, 4.06, 22.41], [3.0, 4.02, 19.89], [-0.98, 7.1, 20.37], [-2.03, 4.06, 31.42], [-3.05, 6.09, 31.61], [-3.05, 6.09, 29.26], [-2.03, 4.05, 29.29], [-2.04, 4.06, 27.02], [-3.05, 6.09, 27.02], [-3.06, 6.09, 24.74], [-2.04, 4.06, 24.78], [-2.06, 4.06, 22.47], [-3.05, 6.09, 22.42], [-3.0, 6.13, 19.89], [-2.03, 4.1, 20.37]], "largest_force_eV_per_A": 0.065}, "run_times": ["structure search with the learned potential PET-MAD and D3 (132 atoms): 270 s on 16 vCPUs (AMD EPYC).", "r²SCAN+rVV10 relaxation of a slab in our DFT code, 7 runs (60 to 132 atoms): 73 to 1,793 s each on 16 vCPUs (AMD EPYC, Intel Xeon).", "r²SCAN+rVV10 single point of a slab in our DFT code, 3 runs (132 atoms): 510 to 732 s each on 60 vCPUs (AMD EPYC).", "r²SCAN+rVV10 single point of a slab in our DFT code, 4 runs (60 to 72 atoms): 147 to 504 s each on 16 vCPUs (AMD EPYC, Intel Xeon)."]}